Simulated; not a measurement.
{"material": "amorphous Hf₀.₇Si₀.₃O₂ on InGaAs₂", "family": "amorphous insulators on silicon, germanium and other cubic channels", "design": {"channel": "InGaAs2", "host": "Hf", "guest": "Si", "share": 0.3, "nitrogen": 0}, "what": "one periodic stack of amorphous Hf₀.₇Si₀.₃O₂ and InGaAs₂(001), with two interfaces", "formula": "Ga24Hf33In24As40O106Si14", "method": "A stack is periodic, with two abrupt interfaces on InGaAs₂(001), and has no native oxide, interlayer, hydrogen or fixed charge. Both of the channel's faces end in Ga and In. The insulator has just enough extra anions to take the electrons of the faces' cut bonds. The channel is an unstrained, ordered cell of eight atoms, and not a random alloy. The insulator was melted and quenched between the faces by the learned potential PET-MAD, with every mass set to 25 u, under restraints that keep the channel whole, its back bonds free of anions, the anions apart and the film unpolarised. Then r²SCAN relaxed it for up to about eight steps at one k-point, with the channel's inner planes held, and lined up the two sides by the potentials at their atoms. The insulator's edges are medians over 6 cells of the glass alone, which PET-MAD quenched and r²SCAN relaxed. They are from PBE0 with 1/ε∞ of exact exchange, in one snapshot of PET-MAD's zero-point and 300 K vibrations. The channel's edges are HSE06's at r²SCAN's lattice, with the valence edge raised as spin–orbit coupling raises r²SCAN's. The code is our DFT code, but for the channel's lattice and spin–orbit shift and the glass's ε∞, which are VASP's.", "check_against_measurements": {"summary": "This method failed its check, against internal photoemission from one group on 12 channels and photoemission from seven groups on silicon. Between channels, a change in the insulator's conduction edge over the channel's valence edge was 0.68 eV off (root mean square), where 0.5 was allowed and predicting no change gives 0.70. A change of insulator was 0.69 eV off for electrons, against 0.64, and 0.87 for holes, against 0.92. Without silica, both were about twice as far off as predicting no change. Against internal photoemission, the conduction edges of insulators other than silica lay 0.5 eV too low on silicon, on average, and 0.5 eV too high on germanium. Barriers for holes were 0.7 eV too high on average, and Al₂O₃'s and HfO₂'s on silicon 0.9 to 2.3 eV too high. Nine of the alloy channels weren't compared, SiGe among them. The channel's gap, which the barrier for electrons subtracts, is unchecked, as are the density, the permittivity and the bonds.", "properties": {}}, "caveats": ["The potential feels no long-range field, and it sets where the ions near the interface end up, and so the interface's dipole. Melting eight pairs again in r²SCAN moved their mean barriers by up to 0.7 eV, and the standard errors leave that out.", "A stack has a gap if r²SCAN gives it over 0.3 eV at its one k-point. The others are averaged in, and the mean is unsound if they are the majority.", "By our own rule, a cell is partly crystallised if its cations' strongest Bragg peak is over half a perfect crystal's. Glassy ones have 0.15 to 0.4 of it, and some lie between.", "The hybrid's gaps of these glasses can miss those of real films by about 2 eV either way. Silica's is 9.9 eV against a measured 8.9 (Afanas'ev and Stesmans, 2000)."], "against_photoemission": "This very pair wasn't compared. In the check's HfO₂ on InGaAs₂, the insulator's conduction edge over the channel's valence edge is within 0.1 eV of one group's measured value, and the barrier for holes is 0.55 eV above what follows from that group's gap of the insulator. This design may miss by another amount.", "this_stack": {"electron_barrier_ev": 2.696, "hole_barrier_ev": 3.684, "r2scan_gap_at_one_k_point_ev": 1.437}, "mean_of_all_stacks": {"electron_barrier_ev": 3.303, "hole_barrier_ev": 3.077, "percent_with_a_gap": 100.0}, "partly_crystallised": false, "strongest_bragg_peak_of_the_cations": 0.204, "mean_atom_of_the_channel_faces": {"bonds_to_insulator_anions": 2.125, "bonds_to_insulator_cations": 0.125, "bonds_along_the_face": 0.0, "share_with_under_four_bonds": 0.0}, "largest_force_left_ev_angstrom": 0.545, "quench_ps": 13.8, "structure_from_learned_potential": {"lattice_angstrom": [[11.782, 0.0, 0.0], [0.0, 11.782, 0.0], [0.0, 0.0, 32.841]], "sites_fractional": [["Ga", 0.0015, 0.0204, 0.4395], ["In", 0.2445, 0.2026, 0.4568], ["Ga", 0.0487, 0.5138, 0.4409], ["In", 0.2282, 0.7603, 0.4442], ["Ga", 0.5299, 0.0034, 0.4491], ["In", 0.7045, 0.2402, 0.4622], ["Ga", 0.5024, 0.518, 0.448], ["In", 0.724, 0.7162, 0.4515], ["As", 0.1431, 0.3612, 0.4039], ["As", 0.3963, 0.1217, 0.4054], ["As", 0.1111, 0.8861, 0.3963], ["As", 0.3881, 0.6442, 0.4038], ["As", 0.6107, 0.3766, 0.406], ["As", 0.873, 0.1511, 0.4074], ["As", 0.6255, 0.8665, 0.4026], ["As", 0.8953, 0.6275, 0.4075], ["Ga", 0.0034, 0.2548, 0.3603], ["In", 0.2598, 0.0081, 0.3576], ["Ga", 0.9971, 0.7509, 0.3573], ["In", 0.2606, 0.5049, 0.3594], ["Ga", 0.4992, 0.2527, 0.3594], ["In", 0.7566, 0.0059, 0.3609], ["Ga", 0.5053, 0.7571, 0.3572], ["In", 0.7537, 0.5003, 0.3612], ["As", 0.1151, 0.125, 0.3139], ["As", 0.385, 0.375, 0.3139], ["As", 0.1151, 0.625, 0.3139], ["As", 0.385, 0.875, 0.3139], ["As", 0.6151, 0.125, 0.3139], ["As", 0.885, 0.375, 0.3139], ["As", 0.6151, 0.625, 0.3139], ["As", 0.885, 0.875, 0.3139], ["Ga", 0.0, 0.0, 0.2691], ["In", 0.25, 0.25, 0.2691], ["Ga", 0.0, 0.5, 0.2691], ["In", 0.25, 0.75, 0.2691], ["Ga", 0.5, 0.0, 0.2691], ["In", 0.75, 0.25, 0.2691], ["Ga", 0.5, 0.5, 0.2691], ["In", 0.75, 0.75, 0.2691], ["As", 0.1151, 0.375, 0.2242], ["As", 0.385, 0.125, 0.2242], ["As", 0.1151, 0.875, 0.2242], ["As", 0.385, 0.625, 0.2242], ["As", 0.6151, 0.375, 0.2242], ["As", 0.885, 0.125, 0.2242], ["As", 0.6151, 0.875, 0.2242], ["As", 0.885, 0.625, 0.2242], ["Ga", 0.0, 0.25, 0.1794], ["In", 0.25, 0.0, 0.1794], ["Ga", 0.0, 0.75, 0.1794], ["In", 0.25, 0.5, 0.1794], ["Ga", 0.5, 0.25, 0.1794], ["In", 0.75, 0.0, 0.1794], ["Ga", 0.5, 0.75, 0.1794], ["In", 0.75, 0.5, 0.1794], ["As", 0.1151, 0.125, 0.1345], ["As", 0.385, 0.375, 0.1345], ["As", 0.1151, 0.625, 0.1345], ["As", 0.385, 0.875, 0.1345], ["As", 0.6151, 0.125, 0.1345], ["As", 0.885, 0.375, 0.1345], ["As", 0.6151, 0.625, 0.1345], ["As", 0.885, 0.875, 0.1345], ["Ga", 0.0039, 0.9956, 0.0913], ["In", 0.2448, 0.2583, 0.089], ["Ga", 0.0011, 0.4916, 0.0888], ["In", 0.2507, 0.7522, 0.0887], ["Ga", 0.4956, 0.004, 0.0892], ["In", 0.7467, 0.2556, 0.0896], ["Ga", 0.4984, 0.499, 0.0896], ["In", 0.7497, 0.7515, 0.0909], ["As", 0.1128, 0.3722, 0.0381], ["As", 0.3789, 0.1329, 0.0455], ["As", 0.1113, 0.8741, 0.0444], ["As", 0.383, 0.6202, 0.0435], ["As", 0.6172, 0.3843, 0.0424], ["As", 0.8894, 0.1251, 0.0498], ["As", 0.6203, 0.8794, 0.0453], ["As", 0.8814, 0.6191, 0.049], ["Ga", 0.0034, 0.2237, 0.998], ["In", 0.2195, 0.0267, 0.0018], ["Ga", 0.0073, 0.7244, 0.0044], ["In", 0.2286, 0.525, 0.9942], ["Ga", 0.5278, 0.2275, 0.0046], ["In", 0.766, 0.0026, 0.003], ["Ga", 0.5179, 0.7368, 0.006], ["In", 0.736, 0.5328, 0.9986], ["O", 0.3631, 0.9255, 0.8925], ["Hf", 0.948, 0.7632, 0.7542], ["O", 0.638, 0.6716, 0.9729], ["O", 0.3896, 0.0702, 0.6165], ["O", 0.9715, 0.6753, 0.903], ["O", 0.5766, 0.2685, 0.8174], ["Si", 0.1938, 0.1612, 0.8877], ["Hf", 0.075, 0.3278, 0.6703], ["O", 0.7909, 0.1349, 0.7791], ["O", 0.1599, 0.4673, 0.6949], ["O", 0.3513, 0.8283, 0.7814], ["O", 0.6446, 0.5575, 0.8089], ["O", 0.0777, 0.1004, 0.9732], ["O", 0.6019, 0.0484, 0.6287], ["O", 0.2108, 0.3658, 0.7797], ["Hf", 0.0966, 0.5929, 0.6591], ["Hf", 0.7399, 0.8802, 0.6746], ["O", 0.8062, 0.3438, 0.5122], ["Si", 0.7324, 0.5421, 0.8496], ["O", 0.9933, 0.3655, 0.7228], ["O", 0.8354, 0.7932, 0.7112], ["O", 0.1544, 0.0346, 0.8987], ["O", 0.0229, 0.6289, 0.7136], ["O", 0.5151, 0.4951, 0.5558], ["Si", 0.6614, 0.8287, 0.5456], ["Hf", 0.7933, 0.9232, 0.8436], ["O", 0.3927, 0.3633, 0.8566], ["Si", 0.2944, 0.7121, 0.6049], ["Si", 0.9181, 0.7884, 0.9215], ["O", 0.4167, 0.0256, 0.8161], ["O", 0.5003, 0.7739, 0.8794], ["O", 0.6335, 0.1195, 0.9864], ["O", 0.9063, 0.7617, 0.5796], ["O", 0.9654, 0.9245, 0.4808], ["Hf", 0.6813, 0.4669, 0.5269], ["O", 0.2237, 0.6575, 0.5672], ["O", 0.107, 0.6353, 0.9793], ["Hf", 0.6375, 0.1163, 0.9252], ["O", 0.4128, 0.6466, 0.6122], ["O", 0.0981, 0.8313, 0.7558], ["O", 0.6684, 0.7055, 0.5703], ["Si", 0.924, 0.4187, 0.5206], ["Si", 0.3644, 0.8777, 0.9401], ["O", 0.5972, 0.1747, 0.7399], ["O", 0.925, 0.2438, 0.949], ["O", 0.2436, 0.4258, 0.5483], ["O", 0.0654, 0.2163, 0.8873], ["O", 0.5342, 0.882, 0.5588], ["Si", 0.14, 0.3746, 0.5767], ["O", 0.6531, 0.6309, 0.8774], ["O", 0.2107, 0.7065, 0.6439], ["O", 0.448, 0.2287, 0.6858], ["Hf", 0.1756, 0.8657, 0.8867], ["O", 0.4205, 0.9426, 0.4818], ["O", 0.757, 0.9161, 0.5619], ["Hf", 0.069, 0.3222, 0.8367], ["Si", 0.4858, 0.253, 0.732], ["O", 0.1143, 0.0919, 0.476], ["O", 0.8058, 0.2241, 0.7115], ["Hf", 0.4928, 0.9251, 0.6166], ["Si", 0.8783, 0.8954, 0.5852], ["O", 0.3293, 0.2232, 0.5146], ["Hf", 0.8381, 0.615, 0.5924], ["O", 0.6354, 0.566, 0.4774], ["O", 0.2497, 0.0099, 0.5454], ["Hf", 0.7315, 0.2234, 0.834], ["Hf", 0.0877, 0.5048, 0.7519], ["O", 0.3304, 0.4541, 0.9498], ["O", 0.5863, 0.3319, 0.5078], ["O", 0.0103, 0.8907, 0.9128], ["O", 0.9951, 0.4227, 0.4801], ["O", 0.3882, 0.2239, 0.7667], ["O", 0.273, 0.218, 0.9221], ["O", 0.3628, 0.9824, 0.9706], ["O", 0.9856, 0.9659, 0.5675], ["O", 0.8493, 0.599, 0.8382], ["Hf", 0.0146, 0.5891, 0.8539], ["O", 0.3873, 0.47, 0.4854], ["Hf", 0.4307, 0.2032, 0.8306], ["O", 0.2346, 0.5868, 0.7728], ["O", 0.167, 0.477, 0.8492], ["O", 0.4434, 0.2633, 0.5839], ["O", 0.8599, 0.5385, 0.5336], ["O", 0.7984, 0.4686, 0.9469], ["Hf", 0.5174, 0.9545, 0.8615], ["O", 0.8498, 0.9202, 0.6328], ["O", 0.7112, 0.4886, 0.5862], ["O", 0.8998, 0.2643, 0.8336], ["Hf", 0.3021, 0.1495, 0.5717], ["O", 0.1639, 0.2108, 0.6981], ["O", 0.9826, 0.4328, 0.8803], ["O", 0.3771, 0.7048, 0.5073], ["O", 0.7344, 0.4132, 0.8642], ["O", 0.47, 0.7934, 0.9549], ["O", 0.6278, 0.0937, 0.4754], ["O", 0.0307, 0.6426, 0.7921], ["O", 0.9591, 0.5686, 0.6282], ["O", 0.6227, 0.8516, 0.8243], ["Hf", 0.355, 0.8648, 0.5269], ["O", 0.9006, 0.0354, 0.8648], ["O", 0.6742, 0.0553, 0.8478], ["O", 0.1582, 0.6035, 0.4704], ["Hf", 0.567, 0.59, 0.6039], ["Si", 0.7912, 0.3056, 0.6692], ["Hf", 0.9103, 0.2807, 0.7675], ["Hf", 0.6517, 0.4612, 0.758], ["O", 0.6058, 0.9421, 0.916], ["O", 0.67, 0.5965, 0.7233], ["Hf", 0.2082, 0.1978, 0.755], ["O", 0.1343, 0.4325, 0.6218], ["O", 0.8936, 0.7845, 0.9698], ["O", 0.4076, 0.6064, 0.8235], ["O", 0.2128, 0.9155, 0.8276], ["O", 0.0135, 0.3811, 0.5563], ["Si", 0.6872, 0.5486, 0.6773], ["O", 0.6806, 0.2657, 0.6448], ["Hf", 0.9685, 0.0769, 0.9181], ["O", 0.5828, 0.8329, 0.6546], ["O", 0.2426, 0.1954, 0.8425], ["O", 0.1701, 0.2421, 0.5884], ["O", 0.81, 0.0384, 0.9427], ["Hf", 0.8541, 0.3597, 0.9101], ["Si", 0.7246, 0.1278, 0.7353], ["O", 0.736, 0.6405, 0.6449], ["Hf", 0.0863, 0.9633, 0.5189], ["O", 0.9154, 0.3016, 0.649], ["O", 0.7601, 0.4317, 0.6901], ["O", 0.7253, 0.0107, 0.712], ["O", 0.4946, 0.1303, 0.8826], ["O", 0.7394, 0.2251, 0.8976], ["O", 0.2446, 0.8095, 0.9381], ["Hf", 0.6269, 0.7643, 0.9205], ["O", 0.1949, 0.838, 0.5021], ["O", 0.3382, 0.8415, 0.5935], ["Hf", 0.3902, 0.3336, 0.919], ["O", 0.5143, 0.386, 0.7404], ["Hf", 0.4334, 0.3572, 0.5306], ["O", 0.67, 0.8112, 0.4982], ["Hf", 0.3026, 0.4756, 0.8159], ["Hf", 0.2691, 0.5802, 0.5159], ["Si", 0.31, 0.9554, 0.7945], ["O", 0.7621, 0.3583, 0.7801], ["Hf", 0.5275, 0.1954, 0.6336], ["O", 0.1475, 0.7201, 0.853], ["Hf", 0.5453, 0.6943, 0.8296], ["O", 0.8725, 0.8469, 0.7999], ["O", 0.9908, 0.4259, 0.7954], ["O", 0.5203, 0.2635, 0.9483], ["Hf", 0.1956, 0.748, 0.7935], ["O", 0.0595, 0.2029, 0.7852], ["O", 0.57, 0.5079, 0.6565], ["O", 0.2547, 0.0382, 0.7615], ["O", 0.7944, 0.8169, 0.8973]]}, "structure_after_r2scan": {"lattice_angstrom": [[11.782, 0.0, 0.0], [0.0, 11.782, 0.0], [0.0, 0.0, 32.841]], "sites_fractional": [["Ga", 0.002, 0.0203, 0.4374], ["In", 0.2458, 0.2016, 0.4579], ["Ga", 0.0431, 0.5061, 0.4405], ["In", 0.2261, 0.7491, 0.4457], ["Ga", 0.5304, 0.003, 0.4511], ["In", 0.7027, 0.2445, 0.4668], ["Ga", 0.5015, 0.5133, 0.4492], ["In", 0.7206, 0.7133, 0.4498], ["As", 0.1416, 0.3567, 0.4038], ["As", 0.3968, 0.1213, 0.4063], ["As", 0.1136, 0.8809, 0.3971], ["As", 0.3875, 0.6403, 0.4041], ["As", 0.6101, 0.373, 0.4076], ["As", 0.8716, 0.1523, 0.4075], ["As", 0.6216, 0.8662, 0.4027], ["As", 0.894, 0.6264, 0.4075], ["Ga", 0.0013, 0.2525, 0.3601], ["In", 0.2597, 0.007, 0.3585], ["Ga", 0.9972, 0.7502, 0.3575], ["In", 0.2587, 0.5024, 0.3599], ["Ga", 0.4992, 0.2518, 0.3599], ["In", 0.7559, 0.0052, 0.3617], ["Ga", 0.5031, 0.7551, 0.3573], ["In", 0.7519, 0.4981, 0.362], ["As", 0.1151, 0.125, 0.3139], ["As", 0.385, 0.375, 0.3139], ["As", 0.1151, 0.625, 0.3139], ["As", 0.385, 0.875, 0.3139], ["As", 0.6151, 0.125, 0.3139], ["As", 0.885, 0.375, 0.3139], ["As", 0.6151, 0.625, 0.3139], ["As", 0.885, 0.875, 0.3139], ["Ga", 0.0, 0.0, 0.2691], ["In", 0.25, 0.25, 0.2691], ["Ga", 0.0, 0.5, 0.2691], ["In", 0.25, 0.75, 0.2691], ["Ga", 0.5, 0.0, 0.2691], ["In", 0.75, 0.25, 0.2691], ["Ga", 0.5, 0.5, 0.2691], ["In", 0.75, 0.75, 0.2691], ["As", 0.1151, 0.375, 0.2242], ["As", 0.385, 0.125, 0.2242], ["As", 0.1151, 0.875, 0.2242], ["As", 0.385, 0.625, 0.2242], ["As", 0.6151, 0.375, 0.2242], ["As", 0.885, 0.125, 0.2242], ["As", 0.6151, 0.875, 0.2242], ["As", 0.885, 0.625, 0.2242], ["Ga", 0.0, 0.25, 0.1794], ["In", 0.25, 0.0, 0.1794], ["Ga", 0.0, 0.75, 0.1794], ["In", 0.25, 0.5, 0.1794], ["Ga", 0.5, 0.25, 0.1794], ["In", 0.75, 0.0, 0.1794], ["Ga", 0.5, 0.75, 0.1794], ["In", 0.75, 0.5, 0.1794], ["As", 0.1151, 0.125, 0.1345], ["As", 0.385, 0.375, 0.1345], ["As", 0.1151, 0.625, 0.1345], ["As", 0.385, 0.875, 0.1345], ["As", 0.6151, 0.125, 0.1345], ["As", 0.885, 0.375, 0.1345], ["As", 0.6151, 0.625, 0.1345], ["As", 0.885, 0.875, 0.1345], ["Ga", 0.0016, 0.9975, 0.0908], ["In", 0.2425, 0.26, 0.0884], ["Ga", 0.9997, 0.4919, 0.0883], ["In", 0.2494, 0.7527, 0.0879], ["Ga", 0.4935, 0.0042, 0.0888], ["In", 0.747, 0.2551, 0.089], ["Ga", 0.4964, 0.4998, 0.0893], ["In", 0.7472, 0.753, 0.0908], ["As", 0.1052, 0.3693, 0.0362], ["As", 0.3748, 0.1315, 0.0446], ["As", 0.1048, 0.8728, 0.0439], ["As", 0.3784, 0.6172, 0.0417], ["As", 0.6141, 0.3836, 0.042], ["As", 0.8864, 0.1232, 0.0472], ["As", 0.6153, 0.8773, 0.0438], ["As", 0.8774, 0.6188, 0.0486], ["Ga", 0.9936, 0.2205, 0.993], ["In", 0.21, 0.0282, 0.0016], ["Ga", 0.0006, 0.7241, 0.0032], ["In", 0.2217, 0.5217, 0.9927], ["Ga", 0.5262, 0.2241, 0.005], ["In", 0.7654, 0.9935, 0.0013], ["Ga", 0.5119, 0.7363, 0.0044], ["In", 0.73, 0.5353, 0.9983], ["O", 0.3578, 0.9352, 0.8944], ["Hf", 0.9419, 0.7528, 0.7496], ["O", 0.6325, 0.6725, 0.9711], ["O", 0.4103, 0.038, 0.6044], ["O", 0.9474, 0.6673, 0.904], ["O", 0.5618, 0.2848, 0.8129], ["Si", 0.1899, 0.1456, 0.8819], ["Hf", 0.0749, 0.2984, 0.6717], ["O", 0.7801, 0.1174, 0.7798], ["O", 0.1563, 0.4438, 0.6968], ["O", 0.3728, 0.8049, 0.7857], ["O", 0.6148, 0.5639, 0.8073], ["O", 0.0686, 0.0961, 0.9694], ["O", 0.5822, 0.9865, 0.6456], ["O", 0.1904, 0.3448, 0.7866], ["Hf", 0.1021, 0.5669, 0.6585], ["Hf", 0.7286, 0.8754, 0.6704], ["O", 0.8013, 0.3435, 0.5142], ["Si", 0.7057, 0.5489, 0.8471], ["O", 0.9798, 0.3484, 0.7193], ["O", 0.8361, 0.7892, 0.7052], ["O", 0.1407, 0.0234, 0.8944], ["O", 0.0179, 0.6119, 0.7106], ["O", 0.5093, 0.502, 0.5612], ["Si", 0.6624, 0.8106, 0.5444], ["Hf", 0.7847, 0.9161, 0.8387], ["O", 0.3711, 0.3489, 0.8555], ["Si", 0.2903, 0.7031, 0.6054], ["Si", 0.9024, 0.7862, 0.9212], ["O", 0.4187, 0.0149, 0.8135], ["O", 0.4827, 0.7787, 0.8761], ["O", 0.6337, 0.1172, 0.9874], ["O", 0.8981, 0.7589, 0.5929], ["O", 0.9584, 0.9272, 0.4787], ["Hf", 0.6792, 0.4775, 0.5304], ["O", 0.2351, 0.6325, 0.5687], ["O", 0.099, 0.6334, 0.9778], ["Hf", 0.6325, 0.1122, 0.9263], ["O", 0.4232, 0.6777, 0.6172], ["O", 0.0964, 0.8141, 0.7542], ["O", 0.6804, 0.6818, 0.5641], ["Si", 0.9227, 0.4113, 0.5219], ["Si", 0.3549, 0.8709, 0.9389], ["O", 0.5871, 0.1582, 0.7412], ["O", 0.9179, 0.2424, 0.9427], ["O", 0.2435, 0.4119, 0.5493], ["O", 0.0663, 0.2097, 0.8817], ["O", 0.5308, 0.8511, 0.5586], ["Si", 0.1411, 0.3544, 0.5767], ["O", 0.6278, 0.6304, 0.8765], ["O", 0.2105, 0.6879, 0.6448], ["O", 0.4457, 0.1943, 0.6821], ["Hf", 0.1633, 0.8553, 0.8852], ["O", 0.4213, 0.9421, 0.4842], ["O", 0.7502, 0.901, 0.5639], ["Hf", 0.044, 0.3231, 0.8348], ["Si", 0.4742, 0.2305, 0.7284], ["O", 0.1116, 0.0922, 0.4744], ["O", 0.7979, 0.1931, 0.7103], ["Hf", 0.4821, 0.8711, 0.6158], ["Si", 0.8715, 0.8934, 0.5886], ["O", 0.3409, 0.2206, 0.5142], ["Hf", 0.8433, 0.602, 0.5962], ["O", 0.6325, 0.5676, 0.4776], ["O", 0.2428, 0.006, 0.5412], ["Hf", 0.7165, 0.2181, 0.8314], ["Hf", 0.0735, 0.489, 0.7497], ["O", 0.3154, 0.4354, 0.9484], ["O", 0.587, 0.3394, 0.5117], ["O", 0.9995, 0.8822, 0.9111], ["O", 0.9883, 0.4172, 0.4801], ["O", 0.3769, 0.2056, 0.7638], ["O", 0.2684, 0.1987, 0.9172], ["O", 0.3498, 0.9617, 0.9745], ["O", 0.9771, 0.9554, 0.5664], ["O", 0.8242, 0.6043, 0.8353], ["Hf", 0.9879, 0.589, 0.8529], ["O", 0.3905, 0.4631, 0.4878], ["Hf", 0.4231, 0.1964, 0.8275], ["O", 0.2227, 0.5694, 0.7717], ["O", 0.1407, 0.479, 0.8483], ["O", 0.4502, 0.2466, 0.5865], ["O", 0.865, 0.5325, 0.5368], ["O", 0.7796, 0.4629, 0.946], ["Hf", 0.5124, 0.9553, 0.8617], ["O", 0.839, 0.942, 0.6336], ["O", 0.7089, 0.4826, 0.5893], ["O", 0.8804, 0.257, 0.8357], ["Hf", 0.3114, 0.1378, 0.5671], ["O", 0.1611, 0.1903, 0.7045], ["O", 0.9588, 0.4317, 0.8773], ["O", 0.3569, 0.7026, 0.5016], ["O", 0.7144, 0.4188, 0.8606], ["O", 0.4607, 0.7848, 0.9524], ["O", 0.6292, 0.0939, 0.4766], ["O", 0.0181, 0.6306, 0.7898], ["O", 0.9737, 0.543, 0.6238], ["O", 0.6179, 0.8475, 0.8251], ["Hf", 0.3427, 0.8608, 0.5255], ["O", 0.8929, 0.0256, 0.862], ["O", 0.6657, 0.0511, 0.8459], ["O", 0.1531, 0.5926, 0.4704], ["Hf", 0.5783, 0.5989, 0.6116], ["Si", 0.7969, 0.2556, 0.663], ["Hf", 0.8976, 0.2626, 0.7634], ["Hf", 0.6191, 0.4283, 0.7679], ["O", 0.5962, 0.9411, 0.9167], ["O", 0.6876, 0.524, 0.7257], ["Hf", 0.1968, 0.1692, 0.7618], ["O", 0.1382, 0.4018, 0.6236], ["O", 0.8834, 0.7891, 0.9701], ["O", 0.3804, 0.5986, 0.8295], ["O", 0.2198, 0.8895, 0.8264], ["O", 0.0153, 0.3657, 0.5556], ["Si", 0.6955, 0.5012, 0.6771], ["O", 0.6891, 0.2017, 0.6397], ["Hf", 0.9611, 0.073, 0.9141], ["O", 0.6082, 0.7739, 0.6402], ["O", 0.2459, 0.1609, 0.8367], ["O", 0.1745, 0.2208, 0.5846], ["O", 0.8022, 0.0399, 0.9404], ["Hf", 0.8313, 0.3581, 0.9073], ["Si", 0.7125, 0.1042, 0.7363], ["O", 0.7482, 0.6051, 0.6496], ["Hf", 0.0773, 0.9626, 0.5176], ["O", 0.9268, 0.2421, 0.6481], ["O", 0.7716, 0.3876, 0.6722], ["O", 0.707, 0.9818, 0.7175], ["O", 0.4907, 0.1337, 0.8791], ["O", 0.7178, 0.2273, 0.8951], ["O", 0.2397, 0.7959, 0.9334], ["Hf", 0.6132, 0.7606, 0.918], ["O", 0.1818, 0.8344, 0.5013], ["O", 0.314, 0.8348, 0.5907], ["Hf", 0.3814, 0.318, 0.9177], ["O", 0.4994, 0.3646, 0.7337], ["Hf", 0.4395, 0.3585, 0.538], ["O", 0.6719, 0.8108, 0.4966], ["Hf", 0.2805, 0.4667, 0.8187], ["Hf", 0.2674, 0.5646, 0.5143], ["Si", 0.3188, 0.9322, 0.7943], ["O", 0.7487, 0.3351, 0.7783], ["Hf", 0.5285, 0.1473, 0.6329], ["O", 0.1184, 0.7156, 0.8517], ["Hf", 0.5098, 0.7027, 0.8244], ["O", 0.8679, 0.8383, 0.7959], ["O", 0.9661, 0.4132, 0.7906], ["O", 0.5114, 0.2518, 0.9485], ["Hf", 0.1818, 0.7288, 0.7938], ["O", 0.039, 0.1876, 0.7859], ["O", 0.5684, 0.4935, 0.658], ["O", 0.2538, 0.0088, 0.7613], ["O", 0.7816, 0.8158, 0.8961]]}, "definitions": "The barrier for holes is the channel's valence edge less the insulator's, and that for electrons is the insulator's conduction edge less the channel's. By our own rule, the glass's valence edge passes over one filled level for every 20 anions, which in oxides usually puts it 0.2 to 0.7 eV under the highest, and with nitrogen can put it further. Its conduction edge passes over up to as many empty levels that are spread over fewer than ten atoms.", "run_times": ["r²SCAN and HSE06 on the channel's crystal in our DFT code (8 atoms): 279 s on 16 vCPUs (AMD EPYC).", "melt, quench and vibrations of the glass with PET-MAD, 6 runs (102 atoms): 1,969 to 2,621 s each on 4 vCPUs (AMD EPYC).", "r²SCAN relaxation of the glass in our DFT code, 6 runs (102 atoms): 174 to 953 s each on 16 vCPUs (AMD EPYC, Intel Xeon).", "levels of the glass in our DFT code, once with HSE06 and twice with dielectric-dependent PBE0, 6 runs (102 atoms): 341 to 704 s each on 16 vCPUs (AMD EPYC, Intel Xeon).", "melt and quench of the insulator on the channel with PET-MAD, 10 runs (241 atoms): 587 to 2,357 s each on 16 vCPUs (AMD EPYC, Intel Xeon).", "r²SCAN relaxation of the stack in our DFT code, 10 runs (241 atoms): 244 to 782 s each on 16 vCPUs (AMD EPYC, Intel Xeon)."]}